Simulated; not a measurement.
{"formula": "Cu6FeGeSe8", "space_group": "F-43m", "property": "orbital make-up of the electronic states", "method": {"name": "r²SCAN, with Löwdin's projections of the states", "program": "our DFT code", "known_error": "In our tests on 61 crystals, our DFT code and VASP agreed within 0.05 eV on a centre and 1 point on a share nine times in ten, but another choice of orbitals often changes a share by 10 to 60% of itself, and typically moves a centre by 0.1 eV, or by 0.3 for an early metal's d and 0.7 for a metal's p."}, "notes": ["Our DFT code projects the states on free atoms' orbitals, made orthogonal by Löwdin's method, and our own script averages over energy, so counts and shares are approximate.", "A shell's centre is the mean energy of the middle 80% of its filled states, over all its element's atoms, and its marks are the means around their 10% and 90% points. Its count includes its share of the bonds, so a formally empty shell has one too.", "Energies are from the Fermi level, and states are counted down to −12 eV, or −17 for Ge 4s, Ge 4p and Se 4p. A shell may have gaps between its marks, so its centre is a mean and needn't be a level. Weight in a distant band can pull a mark far out, and the centre too.", "Densities of states are of both spins, and are converged to about 5%, except beside narrow peaks and in dips. Those at the Fermi level are averaged over about 0.1 eV, so beside a steep edge they take in its tail.", "The rest of the states lies in shells that aren't named, such as most elements' outer s, or in no orbital, as between the atoms. Most metals' empty p shells aren't projected on, so their neighbours' counts and shares take in part of that weight.", "These states are calculated without spin–orbit coupling, which would split Se 4p.", "The remaining notes are on the crystal's structure and ground state.", "Without a U, r²SCAN can turn an insulating sulfide or selenide with moments into a metal, as r²SCAN did GaV₄S₈ in our tests, though most such metals had no gap in HSE06 either.", "r²SCAN can give a metal moments that are too large, or that the real one lacks, and can choose the wrong order."], "values": {"filled_shells": {"Cu 3d": {"electrons_per_atom": 9.6, "centre_eV": -2.28, "lower_mark_eV": -3.8, "upper_mark_eV": -1.0}, "Fe 3d": {"electrons_per_atom": 6.3, "centre_eV": -3.79, "lower_mark_eV": -5.2, "upper_mark_eV": -1.0}, "Ge 4s": {"electrons_per_atom": 1.4, "centre_eV": -9.77, "lower_mark_eV": -14.6, "upper_mark_eV": -5.4}, "Ge 4p": {"electrons_per_atom": 2.2, "centre_eV": null, "lower_mark_eV": null, "upper_mark_eV": -1.8}, "Se 4p": {"electrons_per_atom": 4.7, "centre_eV": -3.4, "lower_mark_eV": -5.3, "upper_mark_eV": -0.6}}, "states_at_the_fermi_level_per_eV_per_atom": 0.65, "mean_states_per_eV_per_atom_in_ranges_from_the_fermi_level": {"−1.5 to 0 eV": 0.95, "−0.3 to 0 eV": 0.75, "0 to 0.3 eV": 0.35, "0 to 1.5 eV": 0.32}, "shares_at_the_fermi_level_percent": {"Se 4p": 55, "Cu 3d": 36, "Fe 3d": 5, "the rest": 4}, "states_at_the_fermi_level_per_eV_per_atom_of_its_element": {"Cu 3d": 0.62, "Fe 3d": 0.5, "Ge 4s": 0.009, "Ge 4p": 0.03, "Se 4p": 0.72}}, "structure": {"cell": {"a": 11.012}, "sites": [["Cu", "24f", 0.2462, 0, 0], ["Fe", "4c", 0.25, 0.25, 0.25], ["Ge", "4d", 0.75, 0.75, 0.75], ["Se", "16e", 0.126, 0.126, 0.126], ["Se", "16e", 0.6237, 0.6237, 0.6237]], "relaxed_in": "r²SCAN", "starting_structure": "a calculated one, made by putting other elements into a structure from the Materials Project or the Crystallography Open Database and relaxing it with the learned potential PET-OMat"}, "ground_state": {"method": "r²SCAN", "program": "our DFT code", "energy_above_hull_meV_per_atom": 18, "magnetic_order": "ferromagnetic"}, "notes_on_the_results": {"notes": ["Part of Ge 4p lies far down, among the s bands, which pull its lower mark down to −13.7 eV, and can pull its centre too, which comes out at −5.86 eV, so neither is given as a value.", "Within 1.5 eV of the Fermi level the density of states, per eV and atom and averaged over about 0.1 eV, is highest (1.44) at −1.35 eV. It stays above half of that from −2.58 to −0.28 eV, which reaches beyond those 1.5 eV. Within 1.5 eV of the Fermi level it is lowest (0.17) at +0.45 eV."]}, "run_times": {"this_property": ["Our DFT code, r²SCAN single point with density of states, 2 runs (16 atoms, 11×11×11 k-mesh for the density of states, spin-polarised): 2.1 min (6×6×6 k-mesh) and 4.4 min (9×9×9 k-mesh) on 16 vCPUs (Intel Xeon)."]}}